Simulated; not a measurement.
{"formula": "YB", "space_group": "Cmcm", "property": "phonon spectrum", "method": {"name": "harmonic phonons by finite displacements in r²SCAN+rVV10", "program": "The DFT code for the forces and phonopy 4.13 for the interpolation, with our own scripts for the force constants and sums", "known_error": "In our tests on crystals that r²SCAN makes metals without moments, the entropy at 298 K was typically 2% from the measured one and at worst 13% too low (13 crystals), the highest optical frequency at Γ, without any longitudinal shift, typically 4% and at worst 14% (14), and the zone's boundary wasn't tested."}, "notes": ["The force constants are from frozen waves at 21 distinct wavevectors, on a superlattice that is at least 12 Å across.", "The electrons are smeared by 0.15 eV, which weakens any anomaly that comes from the Fermi surface.", "The sums over the modes are given whether or not the crystal survives to each temperature, and leave out anharmonicity, thermal expansion and the electrons' part.", "The k-points can move a metal's low modes far: in our tests a denser mesh raised one by half in one metal, and made a large imaginary one real in another.", "An instability that the Fermi surface causes between the calculated wavevectors could be missed, as could a weak one to a uniform strain.", "The Debye temperature is that of a Debye spectrum with the same mean frequency, and can lie far from the usual one, which rests on the sound waves.", "The dispersion's lines are in the reciprocal axes of the conventional cell, and run from Γ up to the wave that doubles the primitive cell. A point with * is interpolated, which is least sure for the lowest branches, and can make a real mode imaginary.", "Wavevectors q are in the reciprocal axes of the conventional cell. After ≡ comes the shortest equivalent one."], "caution": "Some of these results are doubtful; see the notes after them.", "values": {"has_imaginary_modes": false, "highest_frequency_cm-1": 984, "optical_frequencies_at_gamma_cm-1": [136, 136, 160, 317, 349, 405, 455, 580, 951], "frequencies_at_zone_boundary_cm-1": {"q = (1, 0, 0) ≡ (0, 1, 0)": [47, 53, 79, 125, 125, 159, 317, 351, 398, 456, 553, 950], "q = (0, 0, 1/2)": [109, 109, 139, 139, 191, 191, 429, 429, 451, 451, 800, 800], "q = (1, 0, 1/2) ≡ (0, 1, 1/2)": [110, 110, 126, 126, 194, 194, 426, 426, 451, 451, 799, 799], "q = (1/2, 1/2, 0)": [112, 117, 125, 135, 142, 165, 314, 374, 439, 466, 546, 984], "q = (1/2, 1/2, 1/2)": [139, 139, 169, 169, 197, 197, 457, 457, 460, 460, 790, 790]}, "dispersion_cm-1": {"(ζ, 0, 0)": {"ζ = 0": [0, 0, 0, 136, 136, 161, 317, 349, 405, 455, 580, 951], "ζ = 1/4*": [66, 76, 116, 125, 148, 154, 317, 388, 398, 466, 564, 969], "ζ = 1/2": [112, 117, 127, 137, 142, 165, 314, 373, 439, 466, 545, 984], "ζ = 3/4*": [70, 87, 104, 120, 147, 153, 315, 381, 404, 463, 544, 968], "ζ = 1": [47, 53, 79, 125, 125, 159, 317, 351, 398, 456, 553, 950]}, "(0, ζ, 0)": {"ζ = 0": [0, 0, 0, 136, 136, 161, 317, 349, 405, 455, 580, 951], "ζ = 1/4*": [17, 19, 30, 134, 135, 160, 317, 349, 404, 455, 575, 951], "ζ = 1/2": [32, 36, 56, 131, 131, 160, 317, 350, 402, 456, 564, 950], "ζ = 3/4*": [43, 48, 73, 127, 127, 159, 317, 351, 399, 456, 556, 950], "ζ = 1": [47, 53, 79, 125, 125, 159, 317, 351, 398, 456, 553, 950]}, "(0, 0, ζ)": {"ζ = 0": [0, 0, 0, 136, 136, 161, 317, 349, 405, 455, 580, 951], "ζ = 1/8*": [36, 42, 82, 131, 146, 159, 355, 372, 402, 458, 567, 936], "ζ = 1/4": [78, 85, 121, 131, 154, 167, 372, 403, 461, 492, 556, 905], "ζ = 3/8*": [100, 113, 122, 146, 170, 187, 399, 420, 452, 484, 684, 866], "ζ = 1/2": [109, 109, 139, 139, 191, 191, 429, 429, 451, 451, 800, 800]}}, "density_of_states": {"bin_width_cm-1": 50, "percent_of_modes": [1, 6, 26, 17, 0, 0, 2, 7, 11, 14, 3, 2, 1, 1, 1, 1, 2, 2, 3, 2]}, "mean_frequency_cm-1": 336, "mean_frequency_by_element_cm-1": {"Y": 143, "B": 530}, "debye_temperature_of_the_mean_frequency_K": 645, "widest_gap_cm-1": 115, "branch_groups": [{"branches": 6, "range_cm-1": [0, 199], "kinetic_energy_percent": {"Y": 98}}, {"branches": 4, "range_cm-1": [314, 501], "kinetic_energy_percent": {"B": 97}}, {"branches": 2, "range_cm-1": [527, 984], "kinetic_energy_percent": {"B": 100}}], "zero_point_energy_meV_per_atom": 62.5, "vibrational_free_energy_meV_per_atom": {"50 K": 62, "100 K": 60, "200 K": 48, "298 K": 29, "600 K": -68, "1000 K": -252}, "vibrational_entropy_J_per_K_mol_atoms": {"50 K": 1.8, "100 K": 6.6, "200 K": 15.6, "298 K": 22.8, "600 K": 37.8, "1000 K": 50.0}, "isochoric_heat_capacity_J_per_K_mol_atoms": {"50 K": 4.3, "100 K": 9.9, "200 K": 16.2, "298 K": 19.5, "600 K": 23.1, "1000 K": 24.2}, "isochoric_specific_heat_at_298_K_J_per_g_K": 0.391, "mean_on_site_force_constant_N_per_m": {"Y": 121, "B": 203}, "rms_displacement_along_one_axis_at_298_K_Å": {"Y": 0.079, "B": 0.081}, "rms_displacement_along_one_axis_at_0_K_Å": {"Y": 0.039, "B": 0.059}, "rms_displacement_by_axis_at_298_K_Å": {"Y": {"a": 0.079, "b": 0.083, "c": 0.073}, "B": {"a": 0.083, "b": 0.091, "c": 0.065}}}, "structure": {"cell": {"a": 3.553, "b": 12.916, "c": 3.187}, "sites": [["Y", "4c", 0, 0.1254, 0.25], ["B", "4c", 0, 0.477, 0.25]], "relaxed_in": "r²SCAN+rVV10", "starting_structure": "a calculated one from the Alexandria database"}, "ground_state": {"method": "r²SCAN+rVV10", "program": "dft", "energy_above_hull_meV_per_atom": 28, "magnetic_order": "none"}, "notes_on_the_results": {"notes": ["The zone's boundary is listed only where a wave doubles the cell. The softest mode there has 89% of its kinetic energy on Y and 11% on B, and moves the atoms mostly along c.", "The displacements are rough, since they rest on long waves that slide layers, chains or molecules past one another."]}, "run_times": {"this_property": ["r²SCAN+rVV10 single point (4 atoms, 2,048 k-points): 41 s on 4 vCPUs (Intel Xeon).", "r²SCAN+rVV10 single point, 70 runs: from 8 s (4 atoms, 2,048 k-points) to 93 s (16 atoms, 512 k-points) on 16 vCPUs, summing to 63 min.", "phonopy, phonon spectrum and thermal properties from given force constants (4 atoms): 2 s on 4 vCPUs (AMD EPYC).", "phonopy, phonon density of states from given force constants (4 atoms): 1 s on 4 vCPUs (AMD EPYC).", "phonopy, phonon dispersion from given force constants (4 atoms): 2 s on 4 vCPUs (AMD EPYC).", "Together these used 17 vCPU-hours."]}}